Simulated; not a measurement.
{"formula": "Au8Zn2Sb", "space_group": "C2/m", "property": "Bader charges", "method": {"name": "r²SCAN, with Bader's analysis of the density", "program": "our DFT code", "known_error": "In our tests on over 100 crystals, our DFT code's and VASP's mean charges of an element differed by 0.01 e in the median, and by about 0.3 e at most, in perchlorates, where our DFT code's match a calculation with all the electrons."}, "notes": ["Sites are numbered by element in the order of the structure's list, and are given only where an element's atoms differ by 0.05 e or more.", "A Bader charge is not an oxidation state: in a salt it's usually smaller, and in an alloy it also counts how the atoms share the space.", "Our own script averages the atoms' charges, and gives any maximum of the density on a bond between two like atoms of a non-metal or metalloid to those atoms.", "Electrons between the atoms, as in an electride, count as an atom's unless the density has a maximum there.", "The values leave out spin–orbit coupling."], "structure": {"cell": {"a": 15.858, "b": 3.885, "c": 6.624, "beta": 105.1}, "sites": [["Au", "4i", 0.098, 0, 0.4557], ["Au", "4i", 0.1767, 0, 0.9368], ["Au", "4i", 0.3258, 0, 0.7448], ["Au", "4i", 0.4557, 0, 0.2798], ["Zn", "4i", 0.2921, 0, 0.3316], ["Sb", "2a", 0, 0, 0]], "relaxed_in": "r²SCAN", "starting_structure": "a calculated one from the Alexandria database"}, "values": {"mean_charges_e": {"Au": -0.25, "Zn": 0.7, "Sb": 0.6}, "charges_of_unlike_sites_e": {"Au1": -0.2, "Au2": -0.24, "Au3": -0.31, "Au4": -0.24}, "mean_basin_volumes_Å3": {"Au": 19.3, "Zn": 11.0, "Sb": 20.3}}, "ground_state": {"method": "r²SCAN", "program": "our DFT code", "energy_above_hull_meV_per_atom": 53, "magnetic_order": "none"}, "run_times": {"this_property": ["Our DFT code, r²SCAN single point with Bader charges (11 atoms, 540 k-points): 23 s on 16 vCPUs (AMD EPYC)."]}}